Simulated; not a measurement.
{"formula": "YAu2Sn", "space_group": "Fm-3m", "property": "plasma frequency and Fermi velocity", "method": {"name": "r²SCAN", "program": "The DFT code and BoltzTraP2 26.3.1", "known_error": "In our tests on 28 metals, its plasma frequencies missed the measured ones by 13% in the median and were mostly too high, most of all in the magnets Fe and FeSn, at 1.7 and 2.6 times the measured."}, "notes": ["BoltzTraP2 interpolated the bands from 511 irreducible k-points. The sums over the Fermi surface are at 300 K, without spin–orbit coupling. The plasma frequency is Drude's, unscreened. All electrons are taken to have one mean free path λ, which isn't calculated. Correlations that make electrons heavier are left out."], "values": {"plasma_frequency_eV": 6.78, "rms_fermi_velocity_1e5_m_per_s": 11.1, "resistivity_times_mean_free_path_1e-16_ohm_m2": 12.0}, "structure": {"cell": {"a": 6.999}, "sites": [["Y", "4a", 0, 0, 0], ["Au", "8c", 0.25, 0.25, 0.25], ["Sn", "4b", 0.5, 0.5, 0.5]], "relaxed_in": "r²SCAN", "starting_structure": "a calculated one from the Materials Project"}, "ground_state": {"method": "r²SCAN", "program": "dft", "energy_above_hull_meV_per_atom": 55, "magnetic_order": "none"}, "notes_on_the_results": {"notes": ["On their own k-mesh, these sums have 0.31 states per eV and atom at the Fermi level."]}, "run_times": {"this_property": ["r²SCAN single point with band energies, 7 runs (4 atoms, 8×8×8 k-mesh): from 6 s (bands at 45 k-points) to 14 s (bands at 320 k-points) on 4 vCPUs (AMD EPYC), summing to 70 s.", "BoltzTraP2, band interpolation and Boltzmann transport, 4 runs (4 atoms, 3 bands): from 7 s (45 irreducible k-points) to 10 s (511 irreducible k-points) on 4 vCPUs (AMD EPYC), summing to 32 s.", "Together these used 6.8 vCPU-minutes."]}}